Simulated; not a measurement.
{"formula": "K4B10O15(OH)4", "space_group": "C2/c", "property": "point defect", "of": {"defect": "Cl on O's site", "site": ["O", "8f", 0.019, 0.2063, 0.6299]}, "method": {"name": "HSE06 supercell at one k-point, with the atoms held where r²SCAN left them after a search in PBEsol, and corrected for its size", "program": "VASP 6.6.1, with our DFT code for the band gap and the permittivities, and pydefect 0.10.1 for the correction"}, "notes": ["Only the nearest neighbours are listed, so longer bonds may be left out.", "The remaining notes are on the crystal's structure and ground state.", "The gap in r²SCAN is typically 20 to 30% too narrow, by our tests."], "caution": "Some of these results are doubtful; see the notes after them.", "structure": {"cell": {"a": 18.021, "b": 6.852, "c": 13.239, "beta": 95.19}, "sites": [["K", "8f", 0.0611, 0.1333, 0.4326], ["K", "8f", 0.2162, 0.3907, 0.347], ["H", "8f", 0.0625, 0.3428, 0.2239], ["H", "8f", 0.1684, 0.0912, 0.8451], ["B", "8f", 0.036, 0.34, 0.83], ["B", "8f", 0.0828, 0.1569, 0.6879], ["B", "8f", 0.109, 0.3909, 0.9977], ["B", "8f", 0.1303, 0.1645, 0.1453], ["B", "8f", 0.2259, 0.4038, 0.0993], ["O", "4e", 0, 0.5392, 0.25], ["O", "8f", 0.019, 0.2063, 0.6299], ["O", "8f", 0.0731, 0.4598, 0.9104], ["O", "8f", 0.0887, 0.2327, 0.0495], ["O", "8f", 0.0939, 0.2267, 0.233], ["O", "8f", 0.0957, 0.2191, 0.7866], ["O", "8f", 0.136, 0.0474, 0.6455], ["O", "8f", 0.1739, 0.4949, 0.0317], ["O", "8f", 0.2049, 0.0123, 0.8883], ["O", "8f", 0.2089, 0.2414, 0.1503]], "relaxed_in": "r²SCAN", "starting_structure": "a measured one from the Crystallography Open Database"}, "values": {"host_band_gap_eV": 7.01, "stable_charges": [1, -1], "transition_levels": [{"charges": "+1/-1", "above_valence_band_eV": 4.86, "below_conduction_band_eV": 2.15}]}, "ground_state": {"method": "r²SCAN", "program": "our DFT code", "energy_above_hull_meV_per_atom": 0, "magnetic_order": "none"}, "notes_on_the_results": {"notes": ["Charges from +1 to −1 were calculated, in a supercell of 148 atoms whose images lie 9.6 Å apart. There, at one mean-value k-point, away from Γ, VASP relaxed 15 defect structures with PBEsol, and then, with r²SCAN, the best at each charge that the defect held. A relaxation stops, often at its first step in the second functional, once it is predicted to gain under 4 meV more in the first or 8 meV in the second, and that gain is counted. One that runs out of steps may have up to 50 meV left. The size correction (after Kumagai and Oba) uses a static permittivity of 4.8 to 5.6 by axis. Of three sites it is on the one that is lowest at a charge of +1, by 0.23 and 0.71 eV in PBEsol. Its other charges were started only there, and on another site its levels may differ. Of the ten sites that O has, only three were calculated.", "VASP then ran HSE06 on three of the defect's structures and on the perfect cell, with the atoms held. Those are the states that were stable in r²SCAN or might become so, and the hybrid hasn't tested any other charge. The valence-band top is the perfect cell's highest level, moved by r²SCAN's step from its k-point to the true top, and the gap of 7.0 eV is HSE06's by our DFT code.", "As the Fermi level rises through the gap, the defect's charge goes from +1 to −1. (+1/−1) lies 4.86 eV above the valence-band top and 2.15 eV below the conduction-band bottom. It takes more than one electron at once (negative U), and there the charge 0 lies 0.92 eV higher.", "Counting from the valence-band top, the study from r²SCAN's energies, in the same gap, has (+1/−1) at 4.80 eV.", "At a charge of +1, it has 1 B at 1.80 Å, where O had 2 B at 1.37 to 1.48 Å (of which 1 B is now 2.43 Å away), and lies 0.4 Å off the site. At a charge of −1, it has 1 B at 1.78 Å, where O had 2 B at 1.37 to 1.48 Å (of which 1 B is now 3.09 Å away), and lies 1.1 Å off the site, and one H atom has moved 1.5 Å off its site.", "HSE06 often makes so wide a gap too narrow, by a few tenths of an eV or, in the widest, by over 2 eV, so levels may lie further from one edge or both than is given, and one just inside the true gap may be missed."], "on_the_method": {"known_error": "Twenty donors' levels were 0.13 eV from measured ones on average, but the eight deeper than 0.1 eV were 0.3 off and the worst 1.2."}}, "run_times": {"this_property": ["Our DFT code, r²SCAN single point (74 atoms, 15 k-points): 25 s on 16 vCPUs (Intel Xeon).", "Our DFT code, HSE06 single point with band energies (74 atoms, 9 k-points, bands at 1 k-point): 3.9 min on 32 vCPUs (Intel Xeon).", "Our DFT code, r²SCAN single point with band energies (74 atoms, 30 k-points, bands at 4 k-points): 21 s on 16 vCPUs (Intel Xeon).", "Our DFT code, r²SCAN DFPT Γ-point phonons, permittivity and Born charges with their ground state (74 atoms, 15 k-points, further k-points of its own for the field's response): 6.8 min on 16 vCPUs (Intel Xeon).", "pydefect, finite-size charge corrections, 15 runs: 1 to 4 s each on 4 vCPUs, summing to 32 s.", "Its runs, timed or not, include those on the perfect crystal, and the semilocal search for the defect's structures."]}}